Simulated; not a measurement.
{"material": "amorphous SiO₂/largely crystalline HfO₂ with an oxide layer of 75% Nd and 25% In", "family": "dipole layers between amorphous silica and largely crystalline hafnia", "design": {"dopant": "In", "codopant": "Nd", "share": 75}, "added_cations_1e14_per_cm2": {"In": 1.81, "Nd": 5.44}, "method": "Learned potentials made this structure. NEP89 quenched the two films, and PET-MAD relaxed them, and then, with every mass set to 25 u, melted the middle of the stack at 5000 K, held it at 3200 K for 4.5 ps, cooled it to 1400 K in 9 ps and then to 100 K, and relaxed it. r²SCAN in our DFT code at 500 eV (PAW, Γ point, dipole correction) then relaxed it for up to 12 steps, towards 0.12 eV/Å. Atoms tagged 0 stayed where the potentials put them, and those tagged 2 moved as one body. The undoped stacks' and crystalline oxides' values were calculated beforehand in our DFT code, with the same PAW files. A threshold shift is the vacuum step of a blank, which is the same stack with a layer of HfO₂, less this stack's. The learned potential is poor for open 4f shells, so it melted La in place of Nd, and only the DFT relaxation tells the two apart. There Nd is trivalent, with its 4f electrons held in the core, so their levels are left out of the gap.", "check_against_measurements": "This method missed its check: for six elements, differences between mean shifts were 0.32 V off, where 0.25 was allowed and predicting no change gives 0.44. That supports a large change's direction, and not its size. The other quantities are unchecked. No measured shift was compared for In. No measured shift was compared for Nd.", "limits": "There is no silicon channel, gate metal or fixed charge, and the layer was put at the interface by hand. The potentials have no explicit long-range electrostatics. PET-MAD's energies favour large dipoles more than r²SCAN's do, so it probably exaggerates differences between layers. The slab's free faces can set its gap. The melt's height is fixed by an assumed volume for each oxide, which the added thickness mostly repeats.", "note": "This is one small glass. Its step scatters from glass to glass by 0.6 to 1.2 V, depending on the layer, so only the mean of many is a prediction. A state's shares are as our DFT code divides it among the atoms, and another division would give other shares.", "caution": "Some of these results are doubtful; see the notes after them.", "zero_of_the_shifts": "The blank only adds HfO₂ to HfO₂, which should shift nothing, yet its vacuum step lies 0.26 ± 0.05 V from that of the stack with no layer, for an unknown cause. So the zero of these shifts is unsure by about that much, and those from the blank were mostly more negative than the measured ones.", "threshold_shift_of_all_cells_V": {"mean": -0.506, "standard_error": 0.07, "cells": 128, "mean_from_the_stack_with_no_layer": -0.242}, "r2SCAN": {"vacuum_step_hafnia_less_silica_eV": -2.053, "slab_gap_eV": 3.601, "highest_filled_state_shares": {"O": 0.94, "Si": 0.03, "Hf": 0.0, "Nd": 0.02, "In": 0.0}, "lowest_empty_state_shares": {"O": 0.58, "Si": 0.01, "Hf": 0.16, "Nd": 0.08, "In": 0.17}, "threshold_shift_V": 0.671, "largest_force_left_eV_per_angstrom": 0.107, "dopants": {"In": {"effective_coordination_number": 5.16, "oxygen_bond_angstrom": 2.13, "share_of_its_oxygens_on_Si": 0.09, "share_of_its_oxygens_on_Hf": 0.91}, "Nd": {"effective_coordination_number": 5.4, "oxygen_bond_angstrom": 2.379, "share_of_its_oxygens_on_Si": 0.42, "share_of_its_oxygens_on_Hf": 0.62}}, "Si_O_Si_bridges": 43, "oxygens_on_one_Si": 10, "O_O_bonds": 0}, "structure_from_the_learned_potentials": {"cell_angstrom": [10.5, 10.5, 29.0], "elements": "O O O O O O O O Si O Si O O O Si O Si O O Si O Si O O Si Si Si O O O Si O O O Si O Si O O O Si O O O O O O O O Si Si Si Si O Si O O O O Si O O Si O Si O Si O O O Si Si Hf O O Hf Hf O O O O Hf O O O O O Hf O Hf O O O O Hf O O Hf O Hf O Hf O O O O O O Hf O O O O Hf Hf Hf O Hf O O Hf O O O Hf O Hf O O O Hf Hf O O Hf O Hf O O O Hf O Hf O O Nd O In O Nd In O Nd O O O Nd O O O Nd O O Nd", "tags": "00101010110110110010100000011110010101010110100010100010111100111010101121212222121221211112112121121212221122221211212211212212212211211112121111111111111111111111", "positions_angstrom": [[5.346, 7.885, 5.354], [6.791, 5.822, 5.755], [6.742, 8.528, 9.254], [0.037, 2.566, 6.57], [7.924, 1.084, 12.401], [3.437, 4.273, 7.989], [9.83, 2.528, 10.971], [1.665, 0.792, 5.602], [3.918, 5.119, 12.383], [5.286, 1.637, 12.077], [1.586, 2.216, 6.364], [7.365, 5.044, 9.923], [1.233, 9.747, 9.467], [2.336, 8.826, 7.101], [7.451, 10.066, 9.174], [1.588, 3.323, 9.66], [7.77, 0.373, 6.203], [4.191, 5.452, 5.731], [6.591, 0.364, 10.285], [1.474, 7.513, 7.577], [10.138, 5.818, 13.936], [8.383, 5.905, 6.024], [7.542, 0.557, 7.799], [5.347, 9.317, 7.551], [9.937, 8.491, 5.814], [5.214, 8.133, 8.665], [2.143, 9.734, 5.74], [2.704, 1.025, 11.936], [5.521, 5.093, 11.977], [4.01, 8.58, 9.61], [10.354, 9.55, 10.428], [5.153, 6.782, 7.75], [8.458, 3.424, 7.89], [1.825, 9.647, 13.837], [2.932, 2.97, 8.804], [2.425, 8.884, 11.507], [5.375, 6.476, 6.153], [7.871, 6.132, 12.42], [8.534, 5.994, 7.65], [3.114, 6.124, 11.464], [9.028, 3.075, 6.392], [9.012, 10.013, 9.658], [9.938, 4.801, 9.535], [8.937, 9.77, 5.904], [0.712, 4.552, 11.79], [9.098, 7.178, 5.278], [3.725, 9.862, 5.299], [1.899, 6.135, 6.797], [10.223, 8.032, 10.908], [8.52, 4.809, 8.76], [7.08, 4.973, 11.546], [2.922, 4.879, 6.558], [5.168, 9.394, 5.922], [10.449, 7.977, 7.269], [8.532, 5.903, 13.887], [0.84, 8.941, 5.035], [7.724, 3.6, 12.088], [0.306, 10.434, 11.764], [6.164, 9.74, 12.818], [1.827, 10.216, 12.341], [6.382, 10.398, 5.489], [2.355, 1.893, 7.751], [2.415, 8.675, 9.874], [3.952, 2.334, 9.891], [6.465, 0.518, 11.898], [8.192, 1.866, 5.695], [3.855, 2.11, 11.523], [2.261, 3.598, 5.767], [1.847, 7.308, 9.148], [8.988, 4.465, 5.54], [0.282, 3.772, 10.466], [8.829, 2.422, 12.267], [3.973, 2.411, 23.539], [9.658, 9.431, 18.233], [2.684, 4.164, 23.909], [8.276, 5.772, 16.525], [1.308, 4.163, 22.44], [0.185, 9.413, 22.143], [7.965, 5.906, 21.949], [7.96, 9.408, 21.948], [1.737, 4.064, 16.396], [3.97, 9.411, 23.54], [9.506, 2.19, 18.113], [5.438, 5.912, 22.142], [5.124, 7.661, 23.961], [9.378, 4.281, 19.615], [2.711, 9.411, 21.957], [0.452, 7.812, 18.5], [0.773, 0.909, 16.486], [2.601, 2.088, 16.545], [7.027, 0.528, 15.878], [7.929, 7.66, 23.901], [4.351, 8.694, 19.019], [7.819, 4.71, 14.803], [1.307, 7.664, 22.441], [1.454, 5.868, 18.345], [2.679, 0.661, 23.911], [2.912, 9.617, 19.927], [6.991, 9.102, 18.104], [3.975, 5.911, 23.537], [9.332, 0.651, 20.094], [6.559, 4.163, 22.434], [6.869, 0.658, 20.152], [10.37, 7.664, 23.965], [5.126, 4.162, 23.962], [2.681, 7.664, 23.913], [1.426, 7.797, 16.502], [1.534, 4.165, 20.273], [9.218, 9.411, 23.532], [2.715, 5.915, 21.956], [0.188, 2.414, 22.143], [5.434, 9.414, 22.144], [6.93, 4.202, 20.322], [9.22, 2.412, 23.533], [5.696, 7.547, 18.244], [0.254, 0.64, 18.631], [5.121, 0.663, 23.964], [2.97, 2.457, 19.886], [7.928, 0.664, 23.897], [10.368, 0.662, 23.961], [0.345, 4.08, 18.171], [4.077, 2.752, 17.898], [7.931, 4.165, 23.91], [4.07, 4.118, 20.224], [6.551, 0.663, 22.432], [7.962, 2.42, 21.949], [8.205, 9.405, 19.77], [0.191, 5.914, 22.148], [10.373, 4.161, 23.963], [1.525, 0.727, 20.342], [1.305, 0.663, 22.439], [9.22, 5.91, 23.535], [4.237, 5.943, 18.397], [6.933, 2.634, 18.093], [6.554, 7.663, 22.431], [9.467, 7.683, 20.126], [2.794, 5.727, 19.887], [4.049, 0.78, 19.824], [1.657, 9.565, 18.387], [2.713, 2.409, 21.958], [8.292, 6.001, 19.857], [5.436, 2.414, 22.144], [8.16, 2.401, 19.746], [1.533, 2.399, 18.43], [9.428, 6.541, 17.936], [1.278, 3.645, 13.894], [6.812, 7.527, 20.204], [5.536, 4.126, 18.705], [3.594, 0.263, 16.595], [6.566, 9.056, 14.902], [1.889, 9.715, 15.89], [6.947, 5.746, 18.061], [3.004, 6.131, 16.225], [9.536, 4.264, 16.649], [3.376, 5.417, 13.939], [9.638, 2.53, 13.675], [8.565, 2.184, 15.841], [3.427, 3.53, 12.195], [5.193, 7.614, 16.314], [8.154, 7.163, 14.974], [5.566, 0.606, 17.926], [2.724, 2.205, 14.656], [1.816, 7.656, 20.21], [1.051, 6.829, 12.217]]}, "structure_after_r2SCAN": {"cell_angstrom": [10.5, 10.5, 29.0], "elements": "O O O O O O O O Si O Si O O O Si O Si O O Si O Si O O Si Si Si O O O Si O O O Si O Si O O O Si O O O O O O O O Si Si Si Si O Si O O O O Si O O Si O Si O Si O O O Si Si Hf O O Hf Hf O O O O Hf O O O O O Hf O Hf O O O O Hf O O Hf O Hf O Hf O O O O O O Hf O O O O Hf Hf Hf O Hf O O Hf O O O Hf O Hf O O O Hf Hf O O Hf O Hf O O O Hf O Hf O O Nd O In O Nd In O Nd O O O Nd O O O Nd O O Nd", "tags": "00101010110110110010100000011110010101010110100010100010111100111010101121212222121221211112112121121212221122221211212211212212212211211112121111111111111111111111", "positions_angstrom": [[5.346, 7.885, 5.354], [6.791, 5.822, 5.755], [6.732, 8.541, 9.272], [0.037, 2.566, 6.57], [7.976, 1.115, 12.37], [3.437, 4.273, 7.989], [9.844, 2.539, 10.901], [1.665, 0.792, 5.602], [3.948, 5.163, 12.229], [5.337, 1.723, 12.059], [1.586, 2.216, 6.364], [7.328, 4.999, 9.872], [1.22, 9.773, 9.431], [2.336, 8.826, 7.101], [7.447, 10.075, 9.166], [1.594, 3.332, 9.644], [7.77, 0.373, 6.203], [4.191, 5.452, 5.731], [6.596, 0.428, 10.243], [1.474, 7.513, 7.577], [10.254, 5.962, 13.805], [8.383, 5.905, 6.024], [7.542, 0.557, 7.799], [5.347, 9.317, 7.551], [9.937, 8.491, 5.814], [5.214, 8.133, 8.665], [2.143, 9.734, 5.74], [2.76, 1.033, 11.824], [5.57, 5.114, 11.967], [3.995, 8.605, 9.573], [10.354, 9.577, 10.412], [5.153, 6.782, 7.75], [8.458, 3.424, 7.89], [1.903, 9.724, 13.758], [2.932, 2.97, 8.804], [2.413, 8.886, 11.458], [5.375, 6.476, 6.153], [7.942, 6.161, 12.249], [8.534, 5.994, 7.65], [3.195, 6.142, 11.253], [9.028, 3.075, 6.392], [9.003, 10.03, 9.662], [9.934, 4.831, 9.547], [8.937, 9.77, 5.904], [0.751, 4.558, 11.772], [9.098, 7.178, 5.278], [3.725, 9.862, 5.299], [1.899, 6.135, 6.797], [10.228, 8.073, 10.929], [8.52, 4.809, 8.76], [7.105, 4.96, 11.488], [2.922, 4.879, 6.558], [5.168, 9.394, 5.922], [10.449, 7.977, 7.269], [8.644, 6.02, 13.686], [0.84, 8.941, 5.035], [7.772, 3.62, 12.079], [0.332, 10.49, 11.722], [6.181, 9.784, 12.715], [1.861, 10.255, 12.26], [6.382, 10.398, 5.489], [2.355, 1.893, 7.751], [2.409, 8.71, 9.823], [3.992, 2.35, 9.852], [6.499, 0.592, 11.848], [8.192, 1.866, 5.695], [3.898, 2.144, 11.478], [2.261, 3.598, 5.767], [1.821, 7.324, 9.154], [8.988, 4.465, 5.54], [0.298, 3.79, 10.444], [8.893, 2.445, 12.219], [4.485, 2.578, 23.258], [10.141, 9.573, 17.992], [3.196, 4.331, 23.628], [8.802, 6.013, 16.264], [1.819, 4.33, 22.158], [0.697, 9.581, 21.862], [8.477, 6.074, 21.668], [8.472, 9.575, 21.667], [2.177, 4.201, 16.16], [4.482, 9.578, 23.259], [9.958, 2.348, 17.8], [5.95, 6.079, 21.861], [5.636, 7.828, 23.68], [9.85, 4.433, 19.336], [3.223, 9.579, 21.676], [0.948, 7.963, 18.275], [1.302, 1.031, 16.298], [3.071, 2.198, 16.272], [7.304, 0.737, 15.696], [8.441, 7.827, 23.62], [4.844, 8.821, 18.816], [8.018, 4.843, 14.7], [1.819, 7.831, 22.16], [1.931, 6.007, 18.087], [3.191, 0.829, 23.63], [3.401, 9.786, 19.657], [7.44, 9.264, 17.804], [4.487, 6.078, 23.256], [9.802, 0.831, 19.814], [7.07, 4.33, 22.153], [7.344, 0.817, 19.86], [10.882, 7.831, 23.684], [5.638, 4.329, 23.681], [3.193, 7.831, 23.632], [1.876, 7.905, 16.289], [2.031, 4.326, 20.011], [9.73, 9.578, 23.251], [3.227, 6.082, 21.675], [0.7, 2.581, 21.862], [5.946, 9.581, 21.863], [7.405, 4.368, 20.038], [9.732, 2.58, 23.252], [6.148, 7.713, 17.945], [0.731, 0.804, 18.35], [5.633, 0.83, 23.683], [3.463, 2.622, 19.604], [8.44, 0.831, 23.616], [10.88, 0.83, 23.68], [0.816, 4.215, 17.866], [4.572, 2.896, 17.636], [8.443, 4.332, 23.629], [4.557, 4.287, 19.956], [7.063, 0.83, 22.151], [8.474, 2.588, 21.668], [8.677, 9.565, 19.479], [0.702, 6.082, 21.867], [10.884, 4.328, 23.682], [2.007, 0.889, 20.066], [1.817, 0.83, 22.158], [9.732, 6.078, 23.254], [4.71, 6.086, 18.102], [7.383, 2.796, 17.822], [7.066, 7.83, 22.15], [9.953, 7.847, 19.89], [3.275, 5.883, 19.613], [4.526, 0.941, 19.563], [2.147, 9.713, 18.118], [3.225, 2.576, 21.676], [8.781, 6.172, 19.581], [5.947, 2.581, 21.863], [8.648, 2.569, 19.461], [2.01, 2.562, 18.176], [9.921, 6.709, 17.712], [1.423, 3.753, 13.85], [7.302, 7.688, 19.916], [6.005, 4.308, 18.424], [4.114, 0.399, 16.349], [6.839, 9.256, 14.728], [2.399, 9.827, 15.717], [7.442, 5.926, 17.76], [3.402, 6.267, 15.999], [10.004, 4.447, 16.342], [3.362, 5.529, 13.757], [9.772, 2.607, 13.588], [8.702, 2.496, 15.682], [3.439, 3.582, 12.099], [5.5, 7.824, 16.06], [8.31, 7.331, 14.72], [6.039, 0.783, 17.717], [2.974, 2.278, 14.395], [2.303, 7.816, 19.951], [1.146, 6.815, 12.04]]}, "notes_on_the_results": {"known_limit": "Where our DFT code holds a lanthanide's 4f shell in the core, it uses pslibrary's PAW files with an added f projector. That projector was set by agreement with VASP, so a repeat in VASP isn't wholly independent. "}, "run_times": ["melt and quench of 2 cells with the learned potential PET-MAD, 64 runs (164 atoms): 2,383 to 6,488 s each on 4 vCPUs (AMD EPYC, Intel Xeon).", "r²SCAN relaxation in our DFT code, 128 runs (164 atoms): 178 to 1,226 s each on 16 vCPUs (AMD EPYC, Intel Xeon).", "HSE06 single point in our DFT code, 4 runs (164 atoms): 500 to 1,017 s each on 16 vCPUs (AMD EPYC, Intel Xeon)."]}